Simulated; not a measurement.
{"formula": "Ni2InTe3", "space_group": "P-3m1", "property": "plasma frequency and Fermi velocity", "method": {"name": "r²SCAN+rVV10", "program": "The DFT code and BoltzTraP2 26.3.1", "known_error": "In our tests on 28 metals, its plasma frequencies missed the measured ones by 13% in the median and were mostly too high, most of all in the magnets Fe and FeSn, at 1.7 and 2.6 times the measured."}, "notes": ["BoltzTraP2 interpolated the bands from 619 irreducible k-points. The sums over the Fermi surface are at 300 K, without spin–orbit coupling. The plasma frequency is Drude's, unscreened. All electrons are taken to have one mean free path λ, which isn't calculated. Correlations that make electrons heavier are left out."], "structure": {"cell": {"a": 7.605, "c": 5.376}, "sites": [["Ni", "1a", 0, 0, 0], ["Ni", "3e", 0.5, 0, 0], ["In", "2d", "1/3", "2/3", 0.2942], ["Te", "6i", 0.1711, 0.8289, 0.7635]], "relaxed_in": "r²SCAN+rVV10", "starting_structure": "a calculated one from the Alexandria database"}, "values": {"plasma_frequency_eV": 3.56, "rms_fermi_velocity_1e5_m_per_s": 5.33, "resistivity_times_mean_free_path_1e-16_ohm_m2": 22.5, "lowest_plasma_frequency_eV": 2.81, "highest_plasma_frequency_eV": 3.88, "resistivity_times_mean_free_path_along_best_axis_1e-16_ohm_m2": 19.0, "resistivity_times_mean_free_path_along_worst_axis_1e-16_ohm_m2": 35.5}, "ground_state": {"method": "r²SCAN+rVV10", "program": "dft", "energy_above_hull_meV_per_atom": 16, "magnetic_order": "none"}, "notes_on_the_results": {"notes": ["The plasma frequency is 3.88 eV in the ab plane and 2.81 along c, with a root mean square of 3.56. On their own k-mesh, these sums have 0.38 states per eV and atom at the Fermi level.", "The resistivity times λ is 19.0 × 10⁻¹⁶ Ω m² in the ab plane and 35.5 along c, with a harmonic mean of 22.5."]}, "run_times": {"this_property": ["r²SCAN+rVV10 single point with band energies, 7 runs (12 atoms, 200 k-points): from 8 s (bands at 37 k-points) to 25 s (bands at 619 k-points) on 16 vCPUs (AMD EPYC), summing to 2.2 min.", "BoltzTraP2, band interpolation and Boltzmann transport, 4 runs (12 atoms, 5 bands): from 5 s (37 irreducible k-points) to 9 s (619 irreducible k-points) on 4 vCPUs (AMD EPYC), summing to 26 s.", "Together these used 37 vCPU-minutes."]}}